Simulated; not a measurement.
{"formula": "Ca3InAl", "space_group": "Cmcm", "property": "orbital make-up of the electronic states", "method": {"name": "r²SCAN, with Löwdin's projections of the states", "program": "our DFT code", "known_error": "In our tests on 61 crystals, our DFT code and VASP agreed within 0.05 eV on a centre and 1 point on a share nine times in ten, but another choice of orbitals often changes a share by 10 to 60% of itself, and typically moves a centre by 0.1 eV, or by 0.3 for an early metal's d and 0.7 for a metal's p."}, "notes": ["Our DFT code projects the states on free atoms' orbitals, made orthogonal by Löwdin's method, and our own script averages over energy, so counts and shares are approximate.", "A shell's centre is the mean energy of the middle 80% of its filled states, over all its element's atoms, and its marks are the means around their 10% and 90% points. Its count includes its share of the bonds, so a formally empty shell has one too.", "Energies are from the Fermi level, and states are counted down to −17 eV. A shell may have gaps between its marks, so its centre is a mean and needn't be a level. Weight in a distant band can pull a mark far out, and the centre too.", "Densities of states are of both spins, and are converged to about 5%, except beside narrow peaks and in dips. Those at the Fermi level are averaged over about 0.1 eV, so beside a steep edge they take in its tail.", "The rest of the states lies in shells that aren't named, such as most elements' outer s, or in no orbital, as between the atoms. Most metals' empty p shells aren't projected on, so their neighbours' counts and shares take in part of that weight.", "The empty d shell of Ca is projected on for the shares, and not for the counts.", "The d shell of Ca is wide enough to take in part of the neighbours' states, so its weight at the Fermi level can be too high.", "These states are calculated without spin–orbit coupling, which would split In 5p."], "values": {"filled_shells": {"In 5s": {"electrons_per_atom": 1.6, "centre_eV": -5.37, "lower_mark_eV": -6.6, "upper_mark_eV": -2.4}, "In 5p": {"electrons_per_atom": 3.0, "centre_eV": -1.57, "lower_mark_eV": -4.0, "upper_mark_eV": -0.4}, "Al 3p": {"electrons_per_atom": 2.8, "centre_eV": -1.48, "lower_mark_eV": -3.8, "upper_mark_eV": -0.4}}, "states_at_the_fermi_level_per_eV_per_atom": 0.46, "mean_states_per_eV_per_atom_in_ranges_from_the_fermi_level": {"−1.5 to 0 eV": 0.62, "−0.3 to 0 eV": 0.4, "0 to 0.3 eV": 0.64, "0 to 1.5 eV": 0.69}, "shares_at_the_fermi_level_percent": {"Ca 3d": 46, "Al 3p": 22, "In 5p": 16, "In 5s": 2, "the rest": 15}, "states_at_the_fermi_level_per_eV_per_atom_of_its_element": {"Ca 3d": 0.35, "In 5s": 0.035, "In 5p": 0.37, "Al 3p": 0.5}}, "structure": {"cell": {"a": 5.316, "b": 21.379, "c": 5.303}, "sites": [["Ca", "4c", 0, 0.0718, 0.25], ["Ca", "4c", 0, 0.2499, 0.25], ["Ca", "4c", 0, 0.4279, 0.25], ["In", "4c", 0, 0.6593, 0.25], ["Al", "4c", 0, 0.8412, 0.25]], "relaxed_in": "r²SCAN", "starting_structure": "a calculated one from the Alexandria database"}, "ground_state": {"method": "r²SCAN", "program": "our DFT code", "energy_above_hull_meV_per_atom": 89, "magnetic_order": "none"}, "notes_on_the_results": {"notes": ["Within 1.5 eV of the Fermi level the density of states, per eV and atom and averaged over about 0.1 eV, is highest (0.94) at the upper end of that range. Within 1.5 eV of the Fermi level it is lowest (0.38) at −0.20 eV."]}, "run_times": {"this_property": ["Our DFT code, r²SCAN single point with density of states, 2 runs (10 atoms, 7×7×7 k-mesh, 13×13×13 k-mesh for the density of states): 37 to 55 s each on 16 vCPUs (AMD EPYC).", "Of these, the runs added for the analysis of the shells (methods run: r²SCAN) used 9.9 vCPU-minutes.", "Of these, the runs added for the analysis of the Fermi level (methods run: r²SCAN) used 15 vCPU-minutes.", "A calculation may also rest on runs that weren't added for it."]}}